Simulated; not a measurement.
{"material": "amorphous Zn₄₈Hf₂₆Sn₁₆Ga₁₀ oxide", "family": "amorphous oxide semiconductors", "design": {"base": "Zn", "second": "Sn", "second_percent": 16, "third": "Ga", "third_percent": 10, "fourth": "Hf", "fourth_percent": 26}, "nominal_atomic_percent": {"Ga": 4.05, "Hf": 10.53, "O": 59.51, "Sn": 6.48, "Zn": 19.43}, "method": "One cell of this glass, which learned potentials quenched from the melt and DFT then relaxed. One cell's values scatter about the glass's. Springs kept the hot anions from pairing. So fast a quench leaves more disorder than a real glass has, and the composition may really crystallise or unmix. VASP then calculated the cells in r²SCAN+rVV10 at one k-point, without spin. A cell counts as relaxed if no force is over 0.15 eV/Å. A learned potential proposes how the ions follow a strain or a field, and directions in which it slides are pinned. That can leave one cell's modulus a fifth too high. The moduli are Voigt's averages, an upper bound. Neighbours are counted within 1.32 times the cation's usual distance to its three nearest anions, and their means are over the cations. The mean bond length averages each kind of bond's median. The formation energy is from the elements' crystals and molecules, whose runs had their own cutoff and k-meshes, with no correction. The electrons' responses are plain r²SCAN's. The spectrum is of independent electrons on a finer mesh, with the empty bands raised by HSE06's shift. Tauc's line is fitted where α is 30,000 to 200,000 per cm, and no gap is given where it ends well below the cells' lowest transitions. The index is at 633 nm, from ε∞ in a finite field, with that spectrum's dispersion.", "check_against_measurements": {"summary": "Against measurements on dense films and bulk glasses of oxides and oxynitrides, this method's mean error, and its root-mean-square error in a change, were: density 1% low and 5% (45 cases); Young's modulus 18% low and 21% (29 cases); index 1% high and 3% (34 cases); dielectric constant κ 3% low and 37% (76 cases); Tauc gap 13% low and 23% (31 cases, and 1 with no value). Over amorphous materials of all sorts, they were 1% high and 2% for 50 bond lengths, and 1% high and 13% for 53 coordination numbers. No formation energy or thermal conductivity was compared.", "properties": {"density": {"bar": "met", "least_change_taken_as_resolved": "12%"}, "Young's modulus": {"bar": "missed, with an error in a change of 21% (23% among films), against a bar of 11% and 64% for predicting no change", "least_change_taken_as_resolved": "26%"}, "refractive index": {"bar": "missed, with an error in a change of 4.1% among films, against a bar of 3.5% and 19% for predicting no change", "least_change_taken_as_resolved": "7%"}, "dielectric constant κ": {"bar": "missed, with an error in a change of 37% (45% among films), against a bar of 15% and 90% for predicting no change", "least_change_taken_as_resolved": "57%"}, "mean bond length": {"bar": "missed, with an error in a change of 2.7% among films, against a bar of 2% and 22% for predicting no change", "least_change_taken_as_resolved": "4%"}, "mean coordination number": {"bar": "missed, with an error in a change of 13% (15% among films), against a bar of 10% and 69% for predicting no change", "least_change_taken_as_resolved": "17%"}}}, "atoms_in_the_cell": {"Ga": 4, "Hf": 11, "O": 60, "Sn": 6, "Zn": 20}, "density_g_per_cm3": 7.128, "youngs_modulus_gpa": 110.657, "mean_coordination": 5.171, "mean_bond_length_angstrom": 2.044, "formation_energy_ev_per_atom": -2.344, "bulk_modulus_gpa": 92.96, "shear_modulus_gpa": 42.508, "failures": [], "structure_from_the_learned_potential": {"cubic_cell_side_angstrom": 10.742, "positions_angstrom": {"Ga": [[2.325, 4.996, 5.77], [4.826, 3.039, 7.387], [1.894, 4.722, 10.591], [4.48, 7.377, 6.787]], "Hf": [[9.814, 6.973, 10.08], [7.353, 2.528, 1.273], [5.105, 4.27, 10.349], [6.903, 9.654, 1.553], [0.442, 10.177, 9.017], [6.023, 10.522, 5.93], [1.524, 6.172, 2.734], [4.309, 4.319, 2.805], [1.955, 9.136, 1.292], [6.979, 6.403, 2.029], [1.216, 8.036, 6.175]], "O": [[3.079, 7.569, 2.384], [0.504, 5.868, 0.453], [9.696, 9.942, 7.667], [5.905, 6.297, 6.487], [8.631, 6.604, 0.846], [8.944, 1.799, 2.267], [2.938, 8.122, 10.554], [0.684, 6.603, 4.791], [6.111, 7.896, 0.632], [5.159, 3.044, 1.307], [8.769, 9.572, 2.108], [8.198, 8.003, 9.035], [6.781, 2.721, 10.029], [3.513, 5.424, 10.046], [3.427, 3.593, 6.288], [2.019, 10.508, 10.361], [3.53, 10.129, 2.044], [6.559, 3.583, 7.013], [0.6, 8.0, 2.32], [10.641, 4.85, 3.015], [2.905, 5.227, 4.062], [8.522, 3.744, 4.915], [7.582, 4.379, 1.932], [6.952, 0.351, 7.764], [0.551, 4.315, 6.082], [6.461, 8.246, 3.104], [4.194, 2.999, 9.067], [7.564, 8.934, 5.953], [6.409, 0.796, 2.031], [9.387, 2.704, 7.975], [3.181, 2.352, 3.001], [8.49, 6.255, 6.14], [6.038, 5.686, 3.846], [1.125, 1.406, 8.302], [1.977, 9.28, 7.804], [0.859, 0.188, 2.38], [2.25, 9.259, 4.841], [1.94, 1.376, 5.393], [9.287, 3.325, 0.123], [9.085, 5.482, 8.797], [1.639, 2.657, 0.141], [0.062, 8.702, 10.32], [10.086, 0.676, 10.255], [5.234, 3.132, 4.212], [5.009, 8.58, 5.433], [7.531, 0.932, 5.274], [2.776, 6.69, 6.558], [8.53, 6.756, 3.645], [6.385, 5.452, 9.376], [4.915, 8.257, 8.359], [10.198, 1.152, 5.199], [5.222, 5.547, 1.378], [4.773, 1.319, 6.65], [0.043, 7.235, 7.639], [7.261, 10.471, 10.51], [2.584, 4.759, 1.672], [0.978, 4.193, 9.014], [4.339, 0.368, 9.432], [4.771, 0.24, 4.328], [10.405, 9.16, 4.991]], "Sn": [[3.78, 1.926, 4.963], [10.683, 2.527, 9.607], [3.467, 9.398, 9.173], [0.925, 10.71, 4.409], [9.738, 5.328, 4.747], [6.836, 7.312, 4.927]], "Zn": [[9.033, 10.371, 5.86], [4.121, 6.994, 0.75], [6.118, 0.958, 9.452], [1.802, 1.834, 1.811], [8.934, 7.882, 7.207], [8.789, 2.011, 4.112], [10.716, 5.223, 7.759], [8.188, 3.858, 9.298], [9.595, 4.758, 1.41], [2.81, 1.635, 9.495], [7.299, 5.443, 7.574], [6.632, 4.156, 5.014], [7.85, 2.023, 7.012], [8.158, 9.983, 8.918], [4.553, 1.005, 2.322], [9.692, 8.292, 3.225], [6.403, 7.429, 9.513], [0.488, 2.289, 6.563], [9.777, 0.303, 1.383], [3.918, 9.052, 3.741]]}}, "structure_relaxed_by_dft": {"cubic_cell_side_angstrom": 10.675, "positions_angstrom": {"Ga": [[2.288, 4.937, 5.71], [4.757, 3.014, 7.355], [1.911, 4.699, 10.479], [4.434, 7.281, 6.767]], "Hf": [[9.805, 6.967, 10.061], [7.284, 2.39, 1.223], [5.09, 4.272, 10.275], [6.795, 9.649, 1.626], [0.51, 10.074, 8.891], [5.965, 10.392, 5.963], [1.493, 6.123, 2.657], [4.291, 4.29, 2.805], [1.929, 9.092, 1.255], [6.939, 6.349, 1.997], [1.21, 7.97, 6.11]], "O": [[3.043, 7.517, 2.314], [0.561, 5.863, 0.485], [9.676, 9.887, 7.589], [5.836, 6.173, 6.424], [8.612, 6.523, 0.873], [8.922, 1.784, 2.221], [2.91, 8.079, 10.427], [0.669, 6.537, 4.742], [6.087, 7.91, 0.627], [5.059, 2.953, 1.261], [8.676, 9.5, 2.106], [8.223, 8.109, 9.106], [6.716, 2.802, 9.921], [3.514, 5.44, 9.905], [3.371, 3.526, 6.23], [2.027, 10.479, 10.274], [3.589, 10.053, 1.957], [6.502, 3.545, 6.994], [0.578, 7.958, 2.305], [10.577, 4.756, 2.993], [2.887, 5.212, 4.01], [8.444, 3.687, 4.893], [7.471, 4.282, 1.859], [6.975, 0.321, 7.764], [0.516, 4.266, 6.024], [6.397, 8.192, 3.104], [4.121, 2.986, 9.042], [7.504, 8.834, 5.956], [6.342, 0.828, 2.238], [9.333, 2.724, 7.888], [3.107, 2.358, 3.022], [8.463, 6.219, 6.138], [5.97, 5.623, 3.793], [1.14, 1.371, 8.228], [2.055, 9.235, 7.686], [0.865, 0.181, 2.322], [2.222, 9.15, 4.746], [1.93, 1.287, 5.374], [9.247, 3.255, 0.094], [9.047, 5.521, 8.777], [1.584, 2.646, 0.144], [0.146, 8.69, 10.32], [9.975, 0.616, 10.089], [5.193, 3.072, 4.189], [4.973, 8.461, 5.408], [7.445, 0.886, 5.251], [2.732, 6.605, 6.537], [8.442, 6.66, 3.623], [6.364, 5.485, 9.312], [4.963, 8.269, 8.258], [10.117, 1.137, 5.117], [5.187, 5.5, 1.344], [4.733, 1.265, 6.68], [0.063, 7.253, 7.647], [7.287, 0.072, 10.642], [2.6, 4.697, 1.624], [0.98, 4.175, 8.917], [4.385, 0.358, 9.536], [4.724, 0.142, 4.386], [10.312, 9.076, 4.955]], "Sn": [[3.765, 1.838, 4.933], [10.623, 2.494, 9.498], [3.509, 9.367, 9.102], [0.896, 10.609, 4.345], [9.669, 5.256, 4.726], [6.771, 7.238, 4.908]], "Zn": [[8.956, 10.303, 5.818], [4.096, 6.958, 0.694], [6.093, 1.046, 9.331], [1.666, 1.956, 1.874], [8.861, 7.897, 7.228], [8.656, 1.952, 4.058], [10.643, 5.228, 7.693], [8.16, 3.899, 9.263], [9.493, 4.635, 1.429], [2.813, 1.607, 9.522], [7.252, 5.394, 7.519], [6.564, 4.11, 5.002], [7.808, 2.015, 6.946], [8.25, 10.115, 9.064], [4.44, 1.095, 2.102], [9.596, 8.207, 3.207], [6.429, 7.451, 9.445], [0.486, 2.249, 6.487], [9.702, 0.265, 1.305], [3.931, 8.99, 3.68]]}}, "run_times": ["melt and quench on the learned potential PET-MAD-S 1.6 (with VASP's single points, to correct its pressure), 6 runs (99 to 101 atoms): 1,812 to 4,224 s each on 16 vCPUs (AMD EPYC, Intel Xeon).", "r²SCAN+rVV10 relaxation in VASP, 6 runs (99 to 101 atoms): 2,250 to 5,849 s each on 16 vCPUs (AMD EPYC, Intel Xeon).", "r²SCAN response to a field in VASP, 4 runs (99 to 101 atoms): 1,112 to 3,799 s each on 16 vCPUs (AMD EPYC, Intel Xeon).", "r²SCAN+rVV10 force constants in VASP, 4 runs (99 to 101 atoms): 1,991 to 2,959 s each on 16 vCPUs (AMD EPYC).", "r²SCAN+rVV10 elastic constants in VASP, 6 runs (99 to 101 atoms): 3,720 to 13,611 s each on 16 vCPUs (AMD EPYC, Intel Xeon).", "HSE06 levels in VASP, 4 runs (99 to 101 atoms): 244 to 346 s each on 16 vCPUs (AMD EPYC).", "r²SCAN optical spectrum in VASP, 4 runs (99 to 101 atoms): 2,354 to 3,292 s each on 16 vCPUs (AMD EPYC)."]}